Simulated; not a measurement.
{"formula": "Mg2AlTaN4", "space_group": "Pmn2_1", "property": "orbital make-up of the electronic states", "method": {"name": "r²SCAN, with Löwdin's projections of the states", "program": "our DFT code", "known_error": "In our tests on 61 crystals, our DFT code and VASP agreed within 0.05 eV on a centre and 1 point on a share nine times in ten, but another choice of orbitals often changes a share by 10 to 60% of itself, and typically moves a centre by 0.1 eV, or by 0.3 for an early metal's d and 0.7 for a metal's p."}, "notes": ["Our DFT code projects the states on free atoms' orbitals, made orthogonal by Löwdin's method, and our own script averages over energy, so counts and shares are approximate.", "A shell's centre is the mean energy of the middle 80% of its filled states, over all its element's atoms, and its marks are the means around their 10% and 90% points. Its count includes its share of the bonds, so a formally empty shell has one too.", "What a shell has below the lowest energy that is counted, as in the 2s bands of N, O and F, is left out, so its count can be short.", "Energies are from the valence-band top, and states are counted down to −12 eV. A shell may have gaps between its marks, so its centre is a mean and needn't be a level. Weight in a distant band can pull a mark far out, and the centre too.", "The shares of the highest filled and the lowest empty state are means over any states that are degenerate with them. Those within 0.3 eV can differ, since a flatter band nearby can outweigh that state.", "The rest of the states lies in shells that aren't named, such as most elements' outer s, or in no orbital, as between the atoms. At the lowest empty state it is so large that the named shells are a poor description. Most metals' empty p shells aren't projected on, so their neighbours' counts and shares take in part of that weight.", "These states are calculated without spin–orbit coupling, which would split Ta 5d.", "The remaining notes are on the crystal's structure and ground state.", "The gap in r²SCAN is typically 20 to 30% too narrow, by our tests."], "values": {"filled_shells": {"Al 3p": {"electrons_per_atom": 0.9, "centre_eV": -3.08, "lower_mark_eV": -4.2, "upper_mark_eV": -1.4}, "Ta 5d": {"electrons_per_atom": 2.8, "centre_eV": -2.84, "lower_mark_eV": -4.4, "upper_mark_eV": -1.2}, "N 2p": {"electrons_per_atom": 4.6, "centre_eV": -1.93, "lower_mark_eV": -4.1, "upper_mark_eV": -0.4}}, "shares_within_0.3_eV_of_the_valence_band_top_percent": {"N 2p": 94, "Ta 5d": 1, "the rest": 4}, "shares_within_0.3_eV_of_the_conduction_band_bottom_percent": {"Ta 5d": 45, "N 2p": 12, "Al 3p": 6, "the rest": 37}, "shares_of_the_highest_filled_state_percent": {"N 2p": 97, "the rest": 3}, "shares_of_the_lowest_empty_state_percent": {"Ta 5d": 46, "N 2p": 11, "Al 3p": 3, "the rest": 40}}, "structure": {"cell": {"a": 6.572, "b": 5.822, "c": 5.156}, "sites": [["Mg", "4b", 0.2498, 0.1669, 0], ["Al", "2a", 0, 0.3327, 0.4915], ["Ta", "2a", 0, 0.6586, 0.9934], ["N", "2a", 0, 0.3492, 0.1252], ["N", "2a", 0, 0.6388, 0.6194], ["N", "4b", 0.2466, 0.1827, 0.589]], "relaxed_in": "r²SCAN", "starting_structure": "a calculated one from the Alexandria database"}, "ground_state": {"method": "r²SCAN", "program": "our DFT code", "energy_above_hull_meV_per_atom": 54, "magnetic_order": "none"}, "run_times": {"this_property": ["Our DFT code, r²SCAN single point with density of states (16 atoms, 100 k-points, 990-point k-mesh for the density of states): 30 s on 16 vCPUs (AMD EPYC)."]}}